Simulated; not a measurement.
{"formula": "Sc5CoCu2", "space_group": "Pbam", "property": "magnetic ground state among collinear orders", "method": {"name": "r²SCAN", "program": "dft", "known_error": "On metals of V to Ni other than oxides and halides in our tests, it told rightly whether a magnet has a net moment or is an antiferromagnet in 82 of 96, made strong magnets' net moments 14% too large on average, and gave moments to 13 of 22 that have no magnetic order. Its competing phases and elements may have used any of our builds. Put on one zero, their energies agreed within 0.13 meV per atom in nine of ten, but about one magnetic run in fifty ended in another state."}, "notes": ["The moments are spins alone, and a site's is that within a sphere whose radius is about 0.4 of its atom's shortest bond.", "A label such as Sc2 counts that element's sites, in the structure's order.", "The polarisation is averaged over about 0.1 eV.", "Moments that are too large can reverse the polarisation's sign, as they do in iron.", "r²SCAN puts the magnetic metals Cr, Fe and Co too low in energy beside many of their compounds, so one that has been made can seem unstable, most of all where that element is among its competing phases.", "In our tests r²SCAN made most magnetic metals' net moments too large, a few by over half. A weak moment can be several times too large, and even a large one may not be real."], "caution": "Some of these results are doubtful; see the notes after them.", "structure": {"cell": {"a": 6.026, "b": 10.748, "c": 4.55}, "sites": [["Sc", "2a", 0, 0, 0], ["Sc", "4g", 0.1448, 0.2902, 0], ["Sc", "4h", 0.1727, 0.6012, 0.5], ["Co", "2c", 0, 0.5, 0], ["Cu", "4h", 0.1105, 0.8623, 0.5]], "relaxed_in": "r²SCAN", "starting_structure": "a calculated one from the Alexandria database"}, "values": {"magnetic_order": "ferrimagnetic", "kind_of_order_is_decided_in_this_method": false, "net_moment_μB_per_formula_unit": 0.09, "magnetisation_T": 0.007, "site_moments_μB": {"Sc2": 0.06, "Sc3": 0.11, "Co": -0.61}, "spin_polarisation_at_fermi_level_percent": 5, "list_of_orders": [{"order": "spins opposed in all of the Co–Co pairs at 4.55 Å, none at 6.03 Å and none at 6.16 Å", "energy_meV_per_magnetic_atom": -0.1}, {"order": "parallel spins on Co", "energy_meV_per_magnetic_atom": 0}, {"order": "spins opposed in none of the Co–Co pairs at 4.55 Å, none at 6.03 Å and all at 6.16 Å (0.5 μB on Co)", "energy_meV_per_magnetic_atom": 2.7}, {"order": "spins opposed in all of the Co–Co pairs at 4.55 Å, none at 6.03 Å and all at 6.16 Å (0.5 μB on Co)", "energy_meV_per_magnetic_atom": 2.8}]}, "ground_state": {"method": "r²SCAN", "program": "dft", "energy_above_hull_meV_per_atom": 53}, "notes_on_the_results": {"notes": ["By their coarse meshes of k-points, the list's energies can be several meV off.", "The magnetic order is undecided, since the lowest states are too close to rank with confidence. The values are for one of them. The sites' moments are largely cancelled by an opposed spin that is spread over the other atoms and between them. DFT often gives a metal weak moments that the real one lacks, so this one's may not be real.", "This is the lowest state found from nine collinear starts. The list's distances and energies, per Co, are from rougher runs with fewer k-points, on the structure relaxed from parallel spins. With the full k-points, and relaxed only where that promised a gain, the best other state whose large spins aren't parallel lies 0.9 meV per Co higher. The list leaves out further states, from +2.9 up."]}}